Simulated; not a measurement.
{"formula": "Au6Zn5Sn", "space_group": "P2/m", "property": "electric field gradients and quadrupole couplings", "method": {"name": "r²SCAN", "program": "dft", "known_error": "These runs use's own PAW data, which differ from the ground state's."}, "notes": ["The gradients are for atoms at rest. Vzz is the tensor's principal value of largest size. A coupling is the size of eQVzz/h, for the isotope's tabulated quadrupole moment Q (Stone, IAEA, INDC(NDS)-0833, 2021). A site's number counts its element's sites in the structure's order.", "Spin–orbit coupling is left out, which can move the gradients at and beside Au and Sn. In our tests it moved some heavy elements' by next to nothing, and Bi's in Bi₂Se₃ by over half."], "caution": "Some of these results are doubtful; see the notes after them.", "values": {"sites": {"Au1": {"Vzz_1e21_V_per_m2": -11.7, "asymmetry": 0.45, "Vzz_axis": "towards a neighbouring Au", "isotope": "197Au", "quadrupole_coupling_size_MHz": 155, "highest_NQR_line_MHz": 79.8}, "Au2": {"Vzz_1e21_V_per_m2": -9.99, "asymmetry": 0.55, "Vzz_axis": "towards a neighbouring Au", "isotope": "197Au", "quadrupole_coupling_size_MHz": 132, "highest_NQR_line_MHz": 69.3}, "Zn1": {"Vzz_1e21_V_per_m2": -3.18, "asymmetry": 0.73, "isotope": "67Zn", "quadrupole_coupling_size_MHz": 9.39, "highest_NQR_line_MHz": 2.6}, "Zn2": {"Vzz_1e21_V_per_m2": -1.21, "asymmetry": 0.42, "isotope": "67Zn", "quadrupole_coupling_size_MHz": 3.57, "highest_NQR_line_MHz": 1.04}, "Zn3": {"Vzz_1e21_V_per_m2": 1.08, "asymmetry": 0.68, "isotope": "67Zn", "quadrupole_coupling_size_MHz": 3.19, "highest_NQR_line_MHz": 0.889}, "Sn": {"Vzz_1e21_V_per_m2": -7.37, "asymmetry": 0.4}}}, "structure": {"cell": {"a": 4.497, "b": 6.644, "c": 6.814, "beta": 100.89}, "sites": [["Au", "2i", 0, 0.2301, 0], ["Au", "4o", 0.2965, 0.2376, 0.6482], ["Zn", "1d", 0.5, 0, 0], ["Zn", "2m", 0.1986, 0, 0.3243], ["Zn", "2n", 0.1874, 0.5, 0.3411], ["Sn", "1e", 0.5, 0.5, 0]], "relaxed_in": "r²SCAN", "starting_structure": "a calculated one from the Alexandria database"}, "ground_state": {"method": "r²SCAN", "program": "dft", "energy_above_hull_meV_per_atom": 81, "magnetic_order": "none"}, "notes_on_the_results": {"notes": ["By Löwdin's projections in the DFT code, Au1's d orbitals hold 9.75 electrons, and dxy + dx²−y² − (dxz + dyz)/2 − dz² is −0.01, with z along the axis of Vzz; Au2's d orbitals hold 9.77 electrons, and dxy + dx²−y² − (dxz + dyz)/2 − dz² is 0.00, with z along the axis of Vzz. These counts move charge from anions to cations, so they compare only between sites with like neighbours, and to about 0.03 electron. A positive imbalance makes Vzz more positive, but uneven p orbitals, which aren't counted, often outweigh it.", "The gradient at Au1 and Au2 is less sure than the known error says. Those of linear gold(I) were 11 to 38% too small, and those of square-planar gold(III) up to 1.9 mm/s off, most of all where the measured one is near zero.", "At Zn1, Zn2, Zn3 and Sn, a coarser mesh of k-points may change the gradient by up to a quarter, or by 0.04 × 10²¹ V/m² where it is small."]}, "run_times": {"this_property": ["r²SCAN single point with electric field gradients (12 atoms, 980 k-points): 60 s on 16 vCPUs (Intel Xeon).", "r²SCAN single point with electric field gradients on a coarser k-mesh as a check (12 atoms, 440 k-points): 2.2 min on 4 vCPUs (Intel Xeon).", "r²SCAN single point (12 atoms, 440 k-points): 24 s on 16 vCPUs (AMD EPYC).", "Together these used 31 vCPU-minutes."]}}